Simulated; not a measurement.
{"formula": "CaFeRhAs2", "space_group": "I-4m2", "property": "magnetic ground state among collinear orders", "method": {"name": "r²SCAN", "program": "dft", "known_error": "On metals of V to Ni other than oxides and halides in our tests, it told rightly whether a magnet has a net moment or is an antiferromagnet in 82 of 96, made strong magnets' net moments 14% too large on average, and gave moments to 13 of 22 that have no magnetic order. Its competing phases and elements may have used any of our builds. Put on one zero, their energies agreed within 0.13 meV per atom in nine of ten, but about one magnetic run in fifty ended in another state."}, "notes": ["The moments are spins alone, and a site's is that within a sphere whose radius is about 0.4 of its atom's shortest bond.", "r²SCAN puts the magnetic metals Cr, Fe and Co too low in energy beside many of their compounds, so one that has been made can seem unstable, most of all where that element is among its competing phases.", "Plain r²SCAN's moments in the antiferromagnetic metals that we tested were about right where the measured ones are large, but 1 to 2 μB too high where those are about 2 μB or less. Plain r²SCAN also gives moments, small or large, to many metals that have no magnetic order."], "caution": "Some of these results are doubtful; see the notes after them.", "structure": {"cell": {"a": 4.137, "c": 10.545}, "sites": [["Ca", "2a", 0, 0, 0], ["Fe", "2c", 0, 0.5, 0.25], ["Rh", "2d", 0, 0.5, 0.75], ["As", "4e", 0, 0, 0.3686]], "relaxed_in": "r²SCAN", "starting_structure": "a calculated one, made by putting other elements into a structure from the Materials Project or the Crystallography Open Database and relaxing it with the learned potential PET-OMat"}, "values": {"magnetic_order": "antiferromagnetic", "kind_of_order_is_decided_in_this_method": true, "net_moment_μB_per_formula_unit": 0.0, "site_moments_μB": {"Fe": [2.62, -2.62]}, "list_of_orders": [{"order": "the ground state's order (spins opposed in all of the Fe–Fe pairs at 4.17 Å, none at 5.89 Å and half at 5.93 Å)", "energy_meV_per_magnetic_atom": -122}, {"order": "spins opposed in half of the Fe–Fe pairs at 4.17 Å, all at 5.89 Å and half at 5.93 Å", "energy_meV_per_magnetic_atom": -29}, {"order": "parallel spins", "energy_meV_per_magnetic_atom": 0}, {"order": "spins opposed in none of the Fe–Fe pairs at 4.17 Å, none at 5.89 Å and all at 5.93 Å", "energy_meV_per_magnetic_atom": 8.3}]}, "ground_state": {"method": "r²SCAN", "program": "dft", "energy_above_hull_meV_per_atom": 69}, "notes_on_the_results": {"notes": ["By their coarse meshes of k-points, the list's energies can be several meV off.", "Spins are opposed in all of the Fe–Fe pairs at 4.14 Å and in none at 5.85 Å. The spins form alternating (110) layers, 2.9 Å apart.", "This is the lowest state found from five collinear starts. The list's distances and energies, per Fe, are from rougher runs with fewer k-points, on the structure relaxed from parallel spins. With the two compared states relaxed and with the full k-points, this state lies 134 meV per Fe below parallel spins. The list leaves out the state without moments, which lies at +423.", "In its magnetic order, a distortion strains the crystal by up to 0.2%, which is averaged out in the structure that is given."]}}